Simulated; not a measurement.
{"formula": "CdSe", "space_group": "F-43m", "property": "point defect", "of": {"defect": "Y on Cd's site"}, "method": {"name": "DD-RSH-CAM supercell at one k-point, with the atoms held where r²SCAN+rVV10 left them after a search in PBEsol, and corrected for its size", "program": "VASP 6.6.1, with our DFT code for the band gap and the permittivities, and pydefect 0.10.1 for the correction", "known_error": "Seventeen donors' levels were 0.19 eV from measured ones on average, but the six deeper than 0.1 eV were 0.4 off and the worst 1.7."}, "notes": ["Charges from +1 to −1 were calculated, in a supercell of 54 atoms whose images lie 12.9 Å apart. There, at one mean-value k-point, away from Γ, VASP relaxed seven defect structures with PBEsol, and then, with r²SCAN+rVV10, the best at each charge that the defect held. A relaxation stops, often at its first step in the second functional, once it is predicted to gain under 4 meV more in the first or 8 meV in the second, and that gain is counted. One that runs out of steps may have up to 50 meV left. The size correction (after Kumagai and Oba) uses a static permittivity of 9.9.", "A DX centre isn't ruled out, since the search has missed that deep state of charge −1 in other such donors. Only the nearest neighbours are listed, so longer bonds may be left out.", "A shallow level's depth isn't the hybrid's own, since the model takes its mass and permittivity from the study in r²SCAN."], "caution": "Some of these results are doubtful; see the notes after them.", "values": {"host_band_gap_eV": 2.02, "stable_charges": [1, 0], "transition_levels": [{"charges": "+1/0", "above_valence_band_eV": 2.0, "below_conduction_band_eV": 0.01, "kind": "shallow donor"}]}, "structure": {"cell": {"a": 6.101}, "sites": [["Cd", "4a", 0, 0, 0], ["Se", "4c", 0.25, 0.25, 0.25]], "relaxed_in": "r²SCAN+rVV10", "starting_structure": "a calculated one from the Materials Project"}, "ground_state": {"method": "r²SCAN+rVV10", "program": "our DFT code", "energy_above_hull_meV_per_atom": 0, "magnetic_order": "none"}, "notes_on_the_results": {"notes": ["VASP then ran DD-RSH-CAM on two of the defect's structures and on the perfect cell, with the atoms held. Those are the states that were stable in r²SCAN or might become so, and the hybrid hasn't tested any other charge. The valence-band top is the perfect cell's highest level, moved by r²SCAN's step from its k-point to the true top, and the gap of 2.0 eV is DD-RSH-CAM's by our DFT code. DD-RSH-CAM's share of exact exchange falls from 100% at short range to 15% at long range, which is the inverse of the crystal's electronic permittivity, and is half way between at 0.4 Å.", "As the Fermi level rises through the gap, the defect's charge goes from +1 to 0. (+1/0) is shallow: no deeper state of its electron was found, and a hydrogen-like model with a calculated band mass of 0.11 free-electron masses binds it by roughly 0.015 eV. No negative state was found to be stable in the gap.", "Counting from the valence-band top, the study from r²SCAN+rVV10's energies, in HSE06's gap of 1.5 eV, has (+1/0) shallow, about 0.015 eV from the conduction-band bottom by a hydrogen-like model.", "At a charge of +1, it has 4 Se at 2.72 Å, where Cd had 4 Se at 2.64 Å.", "In DD-RSH-CAM some of the charge is in a band at a charge of 0, so that state is left out.", "These further numbers aren't settled. A state at a charge of 0 isn't counted, since some of the charge is in a band. If it is counted, then by DD-RSH-CAM's own states, at +1 and 0, (+1/0) lies 0.81 eV inside the conduction band. The energy of so spread an electron depends on the cell. At its one k-point, the perfect crystal's lowest empty level lies 1.21 eV above the conduction-band bottom, and the electron gains up to 0.24 eV by exchange with itself.", "The remaining notes are on the crystal's structure and ground state.", "At its size, the gap in r²SCAN+rVV10 is typically 20 to 40% too narrow, by our tests, and can be under half the real one."]}, "run_times": {"this_property": ["Our DFT code, r²SCAN DFPT permittivity and Born charges with their ground state (2 atoms, 7×7×7 k-mesh, 10×10×10 k-mesh for the density and further k-points of its own for the field's response): 21 s on 4 vCPUs (Intel Xeon).", "Our DFT code, RPA@r²SCAN dielectric matrix at one q-point with its ground state (2 atoms, 2×2×2 k-mesh, 510 empty bands, 150 eV screening cutoff): 4 s on 4 vCPUs (AMD EPYC).", "Our DFT code, DD-RSH-CAM single point (2 atoms, 7×7×7 k-mesh): 9 s on 16 vCPUs (AMD EPYC).", "Our DFT code, DD-RSH-CAM's screened stand-in single point with band energies (2 atoms, 7×7×7 k-mesh, bands at 1 k-point): 12 s on 16 vCPUs (AMD EPYC).", "Our DFT code, r²SCAN single point, 2 runs (2 atoms): 3 s (6×6×6 k-mesh) and 4 s (9×9×9 k-mesh) on 4 vCPUs (Intel Xeon).", "Our DFT code, r²SCAN single point with band energies, 3 runs (2 atoms): from 3 s (6×6×6 k-mesh, bands at 2 k-points) to 4 s (7×7×7 k-mesh, bands at 4 k-points) on 4 vCPUs, summing to 11 s.", "Our DFT code, HSE06 single point with band energies (2 atoms, 7×7×7 k-mesh, bands at 1 k-point): 12 s on 16 vCPUs (AMD EPYC).", "Our DFT code, r²SCAN DFPT Γ-point phonons, permittivity and Born charges with their ground state (2 atoms, 7×7×7 k-mesh, 10×10×10 k-mesh for the density and further k-points of its own for the field's response): 19 s on 4 vCPUs (AMD EPYC).", "pydefect, finite-size charge corrections, 7 runs: 2 to 3 s each on 4 vCPUs (AMD EPYC), summing to 19 s.", "Its runs, timed or not, include those on the perfect crystal, and the semilocal search for the defect's structures."]}}